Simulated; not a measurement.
{"formula": "Bi3MnO7", "space_group": "Pm", "property": "orbital make-up of the electronic states", "method": {"name": "r²SCAN+U (U = 1.7 eV on Mn), with Löwdin's projections of the states", "program": "our DFT code", "known_error": "In our tests on eleven compounds of Cr to Ni, VASP's U, which acts on other orbitals than our DFT code's, gave the d states 1 to 9 points more of the valence edge, in one made the lowest empty state another band's, and moved the d states' centre up by up to 0.4 eV and the anion's p down by up to 0.6 in the five where those were compared, while another choice of orbitals often changes a share by 10 to 60% of itself."}, "notes": ["Our DFT code projects the states on free atoms' orbitals, made orthogonal by Löwdin's method, and our own script averages over energy, so counts and shares are approximate.", "A shell's centre is the mean energy of the middle 80% of its filled states, over all its element's atoms, and its marks are the means around their 10% and 90% points. Its count includes its share of the bonds, so a formally empty shell has one too.", "What a shell has below the lowest energy that is counted, as in the 2s bands of N, O and F, is left out, so its count can be short.", "Energies are from the valence-band top, and states are counted down to −12 eV, or −17 for Bi 6s. A shell may have gaps between its marks, so its centre is a mean and needn't be a level. Weight in a distant band can pull a mark far out, and the centre too.", "The U lowers the filled states of the shell that it acts on and raises the empty ones, so these figures depend on its size.", "The shares of the highest filled and the lowest empty state are means over any states that are degenerate with them. Those within 0.3 eV can differ, since a flatter band nearby can outweigh that state.", "The rest of the states lies in shells that aren't named, such as most elements' outer s, or in no orbital, as between the atoms. Most metals' empty p shells aren't projected on, so their neighbours' counts and shares take in part of that weight.", "These states are calculated without spin–orbit coupling, which would split Bi 6p.", "The remaining notes are on the crystal's structure and ground state.", "In our tests on oxides, the gap in r²SCAN with a U missed measured ones by 0.5 eV on average, and was about as often too wide as too narrow.", "r²SCAN+U can choose the wrong magnetic order, or give one to a crystal that really has none."], "caution": "The crystal's structure or ground state is in some doubt; see the notes after the results.", "structure": {"cell": {"a": 6.487, "b": 7.452, "c": 6.576, "beta": 106.5}, "sites": [["Bi", "1a", 0, 0, 0], ["Bi", "1a", 0.4125, 0, 0.5178], ["Bi", "1b", 0.4147, 0.5, 0.5872], ["Bi", "1b", 0.923, 0.5, 0.014], ["Bi", "2c", 0.8635, 0.2435, 0.4503], ["Mn", "2c", 0.4406, 0.2568, 0.0296], ["O", "1a", 0.0234, 0, 0.3417], ["O", "1a", 0.3844, 0, 0.0758], ["O", "1a", 0.768, 0, 0.6178], ["O", "1b", 0.0367, 0.5, 0.3376], ["O", "1b", 0.4772, 0.5, 0.9599], ["O", "1b", 0.7731, 0.5, 0.694], ["O", "2c", 0.1381, 0.2891, 0.9887], ["O", "2c", 0.3916, 0.2173, 0.7351], ["O", "2c", 0.5145, 0.2882, 0.3333], ["O", "2c", 0.7539, 0.2448, 0.0814]], "relaxed_in": "r²SCAN+U (U = 1.7 eV on Mn)", "starting_structure": "a calculated one from the Alexandria database"}, "values": {"filled_shells": {"Bi 6s": {"electrons_per_atom": 1.7, "centre_eV": -8.41, "lower_mark_eV": -10.3, "upper_mark_eV": -0.7}, "Bi 6p": {"electrons_per_atom": 1.3, "centre_eV": -4.09, "lower_mark_eV": -5.7, "upper_mark_eV": -1.7}, "Mn 3d": {"electrons_per_atom": 4.8, "centre_eV": -4.15, "lower_mark_eV": -5.8, "upper_mark_eV": -1.6}, "O 2p": {"electrons_per_atom": 5.0, "centre_eV": -2.94, "lower_mark_eV": -5.9, "upper_mark_eV": -0.9}}, "shares_within_0.3_eV_of_the_valence_band_top_percent": {"O 2p": 72, "Bi 6s": 17, "Mn 3d": 6, "Bi 6p": 3, "the rest": 3}, "shares_within_0.3_eV_of_the_conduction_band_bottom_percent": {"O 2p": 51, "Mn 3d": 20, "Bi 6s": 19, "Bi 6p": 4, "the rest": 7}, "shares_of_the_highest_filled_state_percent": {"O 2p": 75, "Bi 6s": 18, "Bi 6p": 4, "Mn 3d": 1, "the rest": 2}, "shares_of_the_lowest_empty_state_percent": {"O 2p": 50, "Mn 3d": 19, "Bi 6s": 19, "Bi 6p": 5, "the rest": 8}}, "ground_state": {"method": "r²SCAN+U", "program": "our DFT code", "energy_above_hull_meV_per_atom": 54, "magnetic_order": "antiferromagnetic"}, "notes_on_the_results": {"notes": ["The remaining notes are on the crystal's structure and ground state.", "The crystal's relaxation began in space group C222_1 with 22 atoms in the primitive cell, and didn't keep that symmetry.", "Against the structure on which the magnetic orders were first compared, the lowest one's relaxation strains the crystal by up to 1.9% and shifts atoms by up to 0.87 Å.", "The ground state's band edges weren't searched for again with spin–orbit coupling, so its gap with that may be too wide."]}, "run_times": {"this_property": ["Our DFT code, r²SCAN+U single point with density of states (44 atoms, 45 k-points, 324-point k-mesh for the density of states, spin-polarised): 11 min on 16 vCPUs (AMD EPYC)."]}}